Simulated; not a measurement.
{"series": "Ions by the loss of NMe3 from BHₙ(NMe3), in the gas", "what_changes": "the number of H ligands, n", "about": "These values are gathered from the members' own records, and the series may have further members that aren't given here. A pair of members is compared in the methods that have both. The methods disagree on it if two put it in opposite orders, each by more than any stated margin, and it's otherwise too close to tell if one is within that margin. Signs are counted likewise. A percentage is null where the mean size is within the margin. Agreement between methods doesn't show that they're right.", "quantities": [{"quantity": "the threshold at 0 K of dissociative ionisation, in eV", "methods_and_checks": ["A threshold is the least energy that an electron has to bring for the parts at rest, with no barrier or resonance calculated, and a negative one means that the step gives out energy. Single points in PySCF, in a triple-zeta basis with diffuse functions (quadruple zeta for CCSD(T)), on ωB97X-D3(BJ) structures, with a shared spin–orbit shift and, unless the value is vertical, zero-point energy. A member may never have been made. Each ion has the lowest form that any start reached. Other isomers weren't searched for, and may lie lower. The check that follows covers only the members that are marked as within it. On 16 measured thresholds of dissociative ionisation (of halomethanes, three hydrides and three carbonyls), ωB97M-V is off by a mean of 0.25 eV (2.1%), which passes the limit of 3% that was set beforehand, as do its trends."], "members": [{"member": "e⁻ + B(NMe3) → B⁺ + NMe3 + 2 e⁻", "ωB97M-V": 9.15, "PBE0-D3(BJ)": 9.73, "r²SCAN-D4": 9.87, "B2GP-PLYP-D3(BJ)": 9.37, "CCSD(T)": 9.14}, {"member": "e⁻ + BH(NMe3) → BH⁺ + NMe3 + 2 e⁻", "note": "The methods disagree on the spin of BH(NMe3): the triplet is lower in r²SCAN-D4, by up to 0.16 eV. The relaxed BH(NMe3) is taken as the singlet in every method.", "ωB97M-V": 10.8, "PBE0-D3(BJ)": 10.73, "r²SCAN-D4": 10.63, "B2GP-PLYP-D3(BJ)": 10.59, "CCSD(T)": 10.84}, {"member": "e⁻ + BH2(NMe3) → BH2⁺ + NMe3 + 2 e⁻", "ωB97M-V": 9.81, "PBE0-D3(BJ)": 10.17, "r²SCAN-D4": 10.29, "B2GP-PLYP-D3(BJ)": 9.83, "CCSD(T)": 9.93}, {"member": "e⁻ + BH3(NMe3) → BH3⁺ + NMe3 + 2 e⁻", "ωB97M-V": 13.39, "PBE0-D3(BJ)": 13.34, "r²SCAN-D4": 13.28, "B2GP-PLYP-D3(BJ)": 13.33, "CCSD(T)": 13.56}], "agreement": {"margin": 0.05, "all methods": {"on_each_member's_sign": {"agree": 4, "disagree": 0}, "on_each_pair's_order": {"agree": 6, "disagree": 0}}, "PBE0-D3(BJ) against ωB97M-V": {"on_each_member's_sign": {"agree": 4, "disagree": 0}, "on_each_pair's_order": {"agree": 6, "disagree": 0}, "mean_difference": 0.205, "mean_absolute_difference_as_percent_of_the_mean_size": 2.5, "mean_absolute_difference_in_changes_between_members_as_percent_of_their_mean_size": 17.2}, "r²SCAN-D4 against ωB97M-V": {"on_each_member's_sign": {"agree": 4, "disagree": 0}, "on_each_pair's_order": {"agree": 6, "disagree": 0}, "mean_difference": 0.23, "mean_absolute_difference_as_percent_of_the_mean_size": 3.4, "mean_absolute_difference_in_changes_between_members_as_percent_of_their_mean_size": 23.8}, "B2GP-PLYP-D3(BJ) against ωB97M-V": {"on_each_member's_sign": {"agree": 4, "disagree": 0}, "on_each_pair's_order": {"agree": 6, "disagree": 0}, "mean_difference": -0.0075, "mean_absolute_difference_as_percent_of_the_mean_size": 1.2, "mean_absolute_difference_in_changes_between_members_as_percent_of_their_mean_size": 10.0}, "CCSD(T) against ωB97M-V": {"on_each_member's_sign": {"agree": 4, "disagree": 0}, "on_each_pair's_order": {"agree": 6, "disagree": 0}, "mean_difference": 0.08, "mean_absolute_difference_as_percent_of_the_mean_size": 0.8, "mean_absolute_difference_in_changes_between_members_as_percent_of_their_mean_size": 4.5}}}, {"quantity": "the threshold at 0 K of dissociative attachment, with the electron on what remains, in eV", "methods_and_checks": ["A threshold is the least energy that an electron has to bring for the parts at rest, with no barrier or resonance calculated, and a negative one means that the step gives out energy. Single points in PySCF, in a triple-zeta basis with diffuse functions (quadruple zeta for CCSD(T)), on ωB97X-D3(BJ) structures, with a shared spin–orbit shift and, unless the value is vertical, zero-point energy. A member may never have been made. Each ion has the lowest form that any start reached. Other isomers weren't searched for, and may lie lower. Thresholds of attachment aren't checked against measurements."], "members": [{"member": "e⁻ + B(NMe3) → B⁻ + NMe3", "ωB97M-V": 0.58, "PBE0-D3(BJ)": 0.62, "r²SCAN-D4": 0.53, "B2GP-PLYP-D3(BJ)": 0.68, "CCSD(T)": 0.66}, {"member": "e⁻ + BH(NMe3) → BH⁻ + NMe3", "note": "The methods disagree on the spin of BH(NMe3): the triplet is lower in r²SCAN-D4, by up to 0.16 eV. The relaxed BH(NMe3) is taken as the singlet in every method.", "ωB97M-V": 0.92, "PBE0-D3(BJ)": 0.82, "r²SCAN-D4": 0.74, "B2GP-PLYP-D3(BJ)": 0.93, "CCSD(T)": 0.95}, {"member": "e⁻ + BH2(NMe3) → BH2⁻ + NMe3", "note": "The singlet of BH2⁻ lies too close to its triplet to be sure of its spin.", "ωB97M-V": 1.39, "PBE0-D3(BJ)": 1.34, "r²SCAN-D4": 1.26, "B2GP-PLYP-D3(BJ)": 1.47, "CCSD(T)": 1.46}], "agreement": {"margin": 0.05, "all methods": {"on_each_member's_sign": {"agree": 3, "disagree": 0}, "on_each_pair's_order": {"agree": 3, "disagree": 0}}, "PBE0-D3(BJ) against ωB97M-V": {"on_each_member's_sign": {"agree": 3, "disagree": 0}, "on_each_pair's_order": {"agree": 3, "disagree": 0}, "mean_difference": -0.0367, "mean_absolute_difference_as_percent_of_the_mean_size": 6.6, "mean_absolute_difference_in_changes_between_members_as_percent_of_their_mean_size": 17.3}, "r²SCAN-D4 against ωB97M-V": {"on_each_member's_sign": {"agree": 3, "disagree": 0}, "on_each_pair's_order": {"agree": 3, "disagree": 0}, "mean_difference": -0.12, "mean_absolute_difference_as_percent_of_the_mean_size": 12.5, "mean_absolute_difference_in_changes_between_members_as_percent_of_their_mean_size": 16.0}, "B2GP-PLYP-D3(BJ) against ωB97M-V": {"on_each_member's_sign": {"agree": 3, "disagree": 0}, "on_each_pair's_order": {"agree": 3, "disagree": 0}, "mean_difference": 0.0633, "mean_absolute_difference_as_percent_of_the_mean_size": 6.6, "mean_absolute_difference_in_changes_between_members_as_percent_of_their_mean_size": 11.1}, "CCSD(T) against ωB97M-V": {"on_each_member's_sign": {"agree": 3, "disagree": 0}, "on_each_pair's_order": {"agree": 3, "disagree": 0}, "mean_difference": 0.06, "mean_absolute_difference_as_percent_of_the_mean_size": 6.2, "mean_absolute_difference_in_changes_between_members_as_percent_of_their_mean_size": 6.2}}}]}